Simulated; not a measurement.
{"formula": "Sc5Cu4In", "space_group": "P4/mmm", "property": "plasma frequency and Fermi velocity", "method": {"name": "r²SCAN", "program": "The DFT code and BoltzTraP2 26.3.1", "known_error": "In our tests on 28 metals, its plasma frequencies missed the measured ones by 13% in the median and were mostly too high, most of all in the magnets Fe and FeSn, at 1.7 and 2.6 times the measured."}, "notes": ["BoltzTraP2 interpolated the bands from 128 irreducible k-points. The sums over the Fermi surface are at 300 K, without spin–orbit coupling. The plasma frequency is Drude's, unscreened. All electrons are taken to have one mean free path λ, which isn't calculated. Correlations that make electrons heavier are left out."], "structure": {"cell": {"a": 3.256, "c": 17.023}, "sites": [["Sc", "1a", 0, 0, 0], ["Sc", "2g", 0, 0, 0.1891], ["Sc", "2g", 0, 0, 0.3767], ["Cu", "2h", 0.5, 0.5, 0.0941], ["Cu", "2h", 0.5, 0.5, 0.2831], ["In", "1d", 0.5, 0.5, 0.5]], "relaxed_in": "r²SCAN", "starting_structure": "a calculated one from the Alexandria database"}, "values": {"plasma_frequency_eV": 4.55, "rms_fermi_velocity_1e5_m_per_s": 4.7, "resistivity_times_mean_free_path_1e-16_ohm_m2": 11.5, "lowest_plasma_frequency_eV": 3.96, "highest_plasma_frequency_eV": 4.82, "resistivity_times_mean_free_path_along_best_axis_1e-16_ohm_m2": 10.2, "resistivity_times_mean_free_path_along_worst_axis_1e-16_ohm_m2": 15.4}, "ground_state": {"method": "r²SCAN", "program": "dft", "energy_above_hull_meV_per_atom": 14, "magnetic_order": "none"}, "notes_on_the_results": {"notes": ["The plasma frequency is 4.82 eV in the ab plane and 3.96 along c, with a root mean square of 4.55. On their own k-mesh, these sums have 0.65 states per eV and atom at the Fermi level.", "The resistivity times λ is 10.2 × 10⁻¹⁶ Ω m² in the ab plane and 15.4 along c, with a harmonic mean of 11.5."]}, "run_times": {"this_property": ["r²SCAN single point with band energies (10 atoms, 288 k-points, bands at 56 k-points): 17 s on 4 vCPUs (AMD EPYC).", "r²SCAN single point with band energies, 2 runs (10 atoms, 288 k-points): 10 s (bands at 128 k-points) and 16 s (bands at 320 k-points) on 16 vCPUs (AMD EPYC).", "BoltzTraP2, band interpolation and Boltzmann transport, 2 runs (10 atoms, 9 bands): 9 s (56 irreducible k-points) and 9 s (128 irreducible k-points) on 4 vCPUs (AMD EPYC).", "Together these used 9.3 vCPU-minutes."]}}